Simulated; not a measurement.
{"formula": "TiNbMo", "space_group": "I4mm", "property": "relaxed structure and formation energy", "method": {"name": "r²SCAN", "program": "dft", "known_error": "On alloys and other crystals with few anions or none in our tests, it missed measured formation enthalpies by 0.05 eV per atom and volumes by 1.5% on average. Its competing phases and elements may have used any of our builds. Put on one zero, their energies agreed within 0.13 meV per atom in nine of ten, but about one magnetic run in fifty ended in another state."}, "notes": ["A learned potential took the relaxation's first steps, and DFT finished it. No distortion of lower symmetry was looked for, except any that an order of spins or orbitals brings, so the crystal may be unstable against one.", "The hull is built from a list of measured and predicted phases of these elements, in the same method. Most of those were relaxed by a learned potential and then loosely by DFT, which in a few left the potential's cell as it was.", "In our tests the cohesive energies of 22 transition metals missed by 0.4 eV per atom on average, and a compound carries its elements' errors in proportion.", "The states at the Fermi level are averaged over about 0.1 eV.", "The formation energy is relative to ω-Ti (lower in r²SCAN than its usual form), bcc Nb and bcc Mo."], "structure": {"cell": {"a": 3.215, "c": 9.694}, "sites": [["Ti", "2a", 0, 0, 0], ["Nb", "2a", 0, 0, 0.3127], ["Mo", "2a", 0, 0, 0.6591]], "relaxed_in": "r²SCAN", "before_relaxation": {"source": "a calculated one from the Alexandria database", "space_group": "I4mm", "cell": {"a": 3.226, "c": 9.711}, "sites": [["Ti", "2a", 0, 0, 0], ["Nb", "2a", 0, 0, 0.315], ["Mo", "2a", 0, 0, 0.6586]]}}, "values": {"formation_energy_eV_per_atom": -0.055, "energy_above_hull_meV_per_atom": 39, "cohesive_energy_eV_per_atom": 5.64, "band_gap_eV": 0.0, "states_at_fermi_level_per_eV_per_atom": 1.35, "unenhanced_sommerfeld_coefficient_mJ_per_K2_per_mol_of_atoms": 3.18, "density_g_per_cm3": 7.84, "volume_Å3_per_atom": 16.7, "magnetic_order": "none", "dimensions_of_bonding": 3, "is_polar": true, "nearest_neighbours_Å": {"Nb–Mo": 2.72, "Ti–Mo": 2.75}, "neighbours": {"Ti": "5 Mo (4 at 2.75 and 1 at 3.31 Å), 5 Nb (4 at 2.91 and 1 at 3.03 Å) and 4 Ti at 3.22 Å", "Nb": "5 Mo (4 at 2.72 and 1 at 3.36 Å), 5 Ti (4 at 2.91 and 1 at 3.03 Å) and 4 Nb at 3.22 Å", "Mo": "5 Nb (4 at 2.72 and 1 at 3.36 Å), 5 Ti (4 at 2.75 and 1 at 3.31 Å) and 4 Mo at 3.22 Å"}, "lowest_mixture_of_other_formulas": [{"formula": "Nb3Mo2", "space_group": "I4/mmm", "share_of_atoms": 0.556, "formation_energy_eV_per_atom": -0.117, "structure_is_from": "Alexandria"}, {"formula": "Ti2Mo", "space_group": "C2/m", "share_of_atoms": 0.333, "formation_energy_eV_per_atom": -0.087, "structure_is_by_analogy": true}, {"formula": "Ti", "share_of_atoms": 0.111}], "energy_above_that_mixture_meV_per_atom": 39}, "notes_on_the_results": {"notes": ["Another structure of this formula, one from Alexandria in space group P3m1, lies 21 meV per atom below the crystal. That structure has a formation energy of −0.075 eV per atom and 16.7 Å³ per atom, and is listed with 3 atoms in its primitive cell. On its own mesh of k-points, that structure's gap is zero in r²SCAN.", "No lower state came from starting with parallel or opposed spins."]}, "run_times": {"relaxation_and_ground_state": ["The learned potential PET-MAD, first guess at the structure, which DFT may not use (3 atoms): 13 s on 4 vCPUs (AMD EPYC).", "r²SCAN single point, 14 runs: from 6 s (3 atoms, 800 k-points, light settings) to 30 s (6 atoms, 400 k-points, spin-polarised, light settings) on 4 vCPUs (Intel Xeon), summing to 3.3 min.", "r²SCAN relaxation (3 atoms, 800 k-points, 6 steps): 15 s on 4 vCPUs (Intel Xeon).", "r²SCAN relaxation (3 atoms, 4,608 k-points, 5 steps): 19 s on 16 vCPUs (Intel Xeon).", "r²SCAN single point with band energies (3 atoms, 864 k-points, bands at 348 k-points): 12 s on 4 vCPUs (Intel Xeon).", "Together these used 21 vCPU-minutes."]}}